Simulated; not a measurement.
{"title": "Solution and diffusion of He in amorphous Ti₃₅Si₂₂N₄₃", "host": "amorphous Ti₃₅Si₂₂N₄₃", "guest": "He", "method": "Plane-wave PAW DFT in VASP 6.6.1, as means over periodic cells of 100 to 120 atoms that learned potentials quenched. The learned potential PET-MAD-S 1.6 mapped the guest's sites and hops. r²SCAN chose among them, and relaxed the lowest site and the highest saddle. PBEsol and RPBE are single points on those structures, scaled to their own volumes of the host, and may themselves prefer others. The searches, relaxations and vibrations used 400 eV, the k-point (¼, ¼, ¼), Gaussian smearing of 0.15 eV and, for most elements, cheaper PAW files. The final single points used 500 eV, a shifted 2×2×2 mesh and smearing of 0.1 eV, extrapolated to none, with the files He_GW, N_GW_new, Si, Ti_sv. Atoms were moved without spin. r²SCAN's final run was repeated from starting moments for the glass alone, and for another structure if that or a rough test of its own gained over 0.01 eV. The lower counts, and the other methods have no spin. r²SCAN favours moments, so a few μB in a cell needn't mean that the real glass is magnetic. The potential's own forces on the glass alone were subtracted from it, and we added weak springs against the glass's rearrangements, which it puts too low. Sites and tops were ranked by DFT's single points, less the potential's estimate of their further relaxation, and it also chose the steps of DFT's relaxations. The highest saddle was converged on DFT's forces, has a negative curvature along its mode, and was relaxed to both sides. The energies of the other sites and tops are r²SCAN's single points at structures that the potential relaxed, and so are too high, and can lie over the converged saddle. The chain's neighbours and jumps are all the potential's, and its sample of places is spread evenly over the potential's ranking.", "lab_check": "This sort of case hasn't been checked against measurements. For H in metallic glasses, the same calculation mostly gave barriers that were too high, by 30 to 80%, and too low a D.", "known_errors": "Six cells with H, O or F were repeated in r²SCAN in four ways: on a 3×3×3 mesh, at 600 eV with more exact PAW files, relaxed on the final settings, and in a second program (our DFT code). The activation energy of diffusion moved by at most 0.08 eV or 6%, and the solution energy by at most 0.03 eV or 14% for H, and 0.11 eV or 3% for O and F. The search can err by more. A harder map, from another seed, changed neither energy in three cells with H. In six with O or F it left the solution energy alone, and changed the activation energy by −7 to +3%, or once by −13% through a fall of the glass's own. In three with Cl it moved the solution energy by −0.9 to +0.2 eV (up to 70%), and the activation energy by −8 to +39%. Relaxing four more sites in DFT gave a lower total energy in 2 of 12 cells with O or F, by 8 and 24% of the activation energy, perhaps through falls of the glass's own. No other guest had these tests. They came before a further search, with the guest in each host atom's place, which a cell names if it had it. Between the cells of one glass, the activation energy of diffusion has a standard deviation of about 15%. The solution energy's is 0.06 eV for H in alloys and 0.2 eV in nitrides and carbides (of a typical 0.4 eV), 0.2 to 0.3 eV for N, O and F (about 10%), 0.3 to 0.4 eV for B, C and Cl (35 to 50%), and 0.2, 0.45 and 0.7 eV for He, S and Ar (about 20%). Br's is 0.7 eV, as large as its typical value. A smaller difference between two hosts may be chance.", "the_host": {"cells": "3 periodic cells with no surface, chosen from four or five for a low energy and no strong Bragg peak, though so small a cell can be partly ordered or demixed. Learned potentials quenched them from the melt (NEP89, under 1 GPa, at about 90 K/ps; PET-MAD-S 1.6 at about 200 K/ps), with springs to keep hot anions from pairing. The learned PET-MAD-S 1.6 annealed each briefly and kept whichever of 470 or more local disturbances, swaps of unlike atoms among them, lowered it, and r²SCAN relaxed it to about zero stress, in our DFT code, which also gave its density and modulus. Such a glass can still settle further, and a deposited film can be more porous, less pure or crystalline.", "atoms_in_a_cell": {"N": 50, "Si": 26, "Ti": 40}, "density_g_cm3": 4.0, "rough_bulk_modulus_GPa": 170.0, "N_within_2.2_Å_of_a_Si_by_cell": [2.0, 2.1, 1.8]}, "definitions": "The guest is one added, neutral atom in a cell of fixed size. No atom is taken out, so a slow reaction with the film could end lower. Its solution energy is that of the lowest site found, over the glass and one atom's share of He gas, in the same method. The activation energy of permeation is that of the highest saddle on the lowest chain of hops found that repeats without end, in whichever direction is easiest, from the same zero, and can be negative. That of diffusion is the difference of the two. Both are for a dilute guest that has found the lowest site, with no pores, surfaces or other guests, and none of the three includes vibrations. A chain restores the glass once in each period, so any easier way that leaves it changed, as by trading places with its atoms, is missed. Sites at which the potential shows that the glass has had a fall of its own aren't used. Where DFT still finds that the glass's moves at the site or the saddle lower it without the guest, that energy counts from the lower glass. The guest's own damage can hide such a fall, and none is taken out of the total energies of the chain and the other places. Vibrations are the guest's own, harmonic, with the host held, and at the saddle the two highest count. All three can be real there, since the unstable mode also moves the host. A zero-point term is to be added to its energy. D can be off by several orders of magnitude, and by most when cold. It's the chain's mean squared jump times the quantum harmonic rate from the lowest site over the highest saddle, with no tunnelling, no other sites filled and no other saddles. Its mean over the cells is geometric. A partial volume comes from the rise in pressure and the host's rough bulk modulus, and so does the estimated change at a relaxed volume, which isn't included in any value. Neighbours are at most 15% farther than the nearest atom, or 28% once each distance is divided by the sum of the two covalent radii. atoms_near gives the x, y and z from the guest, in Å, of the atoms within 3.4 Å. Charges are Bader's.", "means_over_the_cells": {"solution_energy_eV": {"r²SCAN": 0.42, "PBEsol": 0.4, "RPBE": 0.56}, "activation_energy_of_permeation_eV": {"r²SCAN": 2.77, "PBEsol": 2.55, "RPBE": 2.8}, "activation_energy_of_diffusion_eV": {"r²SCAN": 2.35, "PBEsol": 2.15, "RPBE": 2.25}, "zero-point_terms_eV": {"r²SCAN": {"solution_energy": 0.06, "activation_energy_of_permeation": 0.08, "activation_energy_of_diffusion": 0.03}}, "log10_of_D_in_m²_per_s": {"25 °C": {"r²SCAN": -45.5, "PBEsol": -41.6, "RPBE": -43.0, "spread": 3.9}, "100 °C": {"r²SCAN": -37.7, "PBEsol": -34.6, "RPBE": -35.7, "spread": 3.1}, "400 °C": {"r²SCAN": -23.9, "PBEsol": -22.2, "RPBE": -22.9, "spread": 1.7}}, "log10_of_the_ideal_gas's_pressure_in_bar_that_half_fills_the_lowest_site": {"25 °C": {"r²SCAN": 15.4, "PBEsol": 14.9, "RPBE": 18.1, "spread": 3.2}, "100 °C": {"r²SCAN": 13.5, "PBEsol": 13.0, "RPBE": 15.6, "spread": 2.6}, "400 °C": {"r²SCAN": 10.0, "PBEsol": 9.8, "RPBE": 11.2, "spread": 1.4}}}, "methods_agree_on_the_sign_of": {"solution_energy": true, "activation_energy_of_permeation": true}, "methods'_spread_as_a_%_of_the_activation_energy_of_diffusion": 8, "by_cell": {"cell 1": {"search": "On the potential, 220 starts, 100 shakes of the lower sites and 130 rough paths gave sites at 51 places over 1 Å apart, and 15 saddles. No saddles were found to join 2 of the paths that were refined, which count by their highest points. In its further search for the lowest site, 1384 starts had the guest in a host atom's place, and that atom in a hole beside it.", "solution_energy_eV": {"r²SCAN": 0.56, "PBEsol": 0.52, "RPBE": 0.71}, "activation_energy_of_permeation_eV": {"r²SCAN": 2.8, "PBEsol": 2.53, "RPBE": 2.76}, "activation_energy_of_diffusion_eV": {"r²SCAN": 2.24, "PBEsol": 2.01, "RPBE": 2.05}, "r²SCAN": {"lowest_site": {"neighbours_Å": "N 2.35, Ti 2.42, N 2.45, N 2.46, Si 2.57, N 2.61, Ti 3.02, Ti 3.07", "charge_e": -0.05, "cell's_moment_μB": {"with_the_guest": 0.0, "glass_alone": 0.0}, "wavenumbers_per_cm": "173, 294, 527", "partial_volume_Å³": 1.8, "estimated_change_at_a_relaxed_volume_eV": 0.0, "host's_largest_move_Å": "N 1.54", "without_the_guest": "the glass relaxes to another state, at -0.26 eV on the searches' settings", "atoms_near": "N 1.14 0.08 2.05; Ti 2.35 0.24 0.53; N -1.16 -2.07 -0.65; N -0.65 0.20 -2.37; Si -1.89 -0.79 -1.55; N -0.73 2.43 -0.61; N -2.65 0.30 -0.39; N -1.58 0.01 2.33; Si -0.14 1.84 -2.18; N 2.48 -0.86 -1.18; Ti 1.33 -0.41 -2.68; Ti -0.22 1.57 2.63; Si 1.07 -1.59 2.52; Si -2.42 2.06 -0.35; Si -2.92 0.35 1.38; N 1.68 -2.57 1.23; N 2.48 2.25 0.44"}, "highest_saddle": {"neighbours_Å": "N 1.99, Ti 1.99, N 2.03, Ti 2.30, Ti 2.43", "charge_e": -0.07, "cell's_moment_μB": {"with_the_guest": 0.0, "glass_alone": 2.04}, "wavenumbers_per_cm": "231i, 447, 887", "partial_volume_Å³": 4.7, "estimated_change_at_a_relaxed_volume_eV": -0.01, "host's_largest_move_Å": "Ti 1.00", "without_the_guest": "the glass relaxes to another state, at +0.33 eV on the searches' settings", "atoms_near": "N -1.00 1.66 -0.42; Ti 0.54 0.74 -1.76; N 0.11 -1.52 1.34; Ti -1.31 -1.89 -0.05; N 2.20 0.40 -0.57; Ti 1.76 -1.68 -0.16; N -0.01 -1.99 -1.54; Si -2.54 1.37 0.22; N -2.87 -0.34 0.13; Ti -0.03 -0.30 2.91; Ti 0.02 3.19 -0.41; N 0.08 1.72 2.85"}, "total_energies_over_the_lowest_site's_on_the_searches'_settings_eV": {"an_even_sample_of_the_places": [["3 N, 2 Si, 1 Ti", 0.8], ["1 N, 2 Ti", 1.27], ["4 N, 2 Si, 5 Ti", 1.56], ["1 N, 1 Si, 1 Ti", 1.99], ["2 N, 2 Si, 1 Ti", 2.48], ["2 N, 1 Si, 3 Ti", 2.48], ["2 N, 1 Ti", 2.98], ["1 N, 1 Ti", 2.81], ["1 N, 3 Ti", 3.73], ["3 Ti", 3.58]], "one_period_of_the_chain": [{"from": "1 N, 2 Ti", "site_eV": 2.06, "jump_Å": 3.1, "through": "2 N, 2 Ti", "converged_saddle_eV": 2.49}, {"from": "5 N, 1 Si, 1 Ti", "site_eV": 1.32, "jump_Å": 3.5, "through": "3 N, 1 Ti", "top_eV": 1.8}, {"from": "4 N, 1 Si, 3 Ti", "site_eV": 0.87, "jump_Å": 0.1, "through": "4 N, 1 Si, 3 Ti", "top_eV": 0.88}, {"from": "5 N, 1 Si, 3 Ti", "site_eV": 0.44, "jump_Å": 3.0, "through": "1 N, 1 Ti", "top_eV": 1.35}, {"from": "1 Ti", "site_eV": 1.3, "jump_Å": 3.4, "through": "2 N, 1 Si, 3 Ti", "top_eV": 2.48}, {"from": "4 N, 2 Si, 5 Ti", "site_eV": 1.56, "jump_Å": 2.5, "through": "3 N, 3 Si, 5 Ti", "top_eV": 1.82}, {"from": "2 Ti", "site_eV": 0.91, "jump_Å": 0.0, "through": "2 Ti", "top_eV": 1.31}, {"from": "2 Ti", "site_eV": 1.3, "jump_Å": 3.3, "through": "3 N, 2 Si, 3 Ti", "top_eV": 2.33}, {"from": "1 N, 2 Ti", "site_eV": 2.1, "jump_Å": 0.5, "through": "1 N, 2 Ti", "top_eV": 2.17}]}}}, "cell 2": {"search": "On the potential, 220 starts, 100 shakes of the lower sites and 98 rough paths gave sites at 43 places over 1 Å apart, and 8 saddles. No saddles were found to join 2 of the paths that were refined, which count by their highest points. In its further search for the lowest site, 1380 starts had the guest in a host atom's place, and that atom in a hole beside it.", "solution_energy_eV": {"r²SCAN": 0.53, "PBEsol": 0.5, "RPBE": 0.69}, "activation_energy_of_permeation_eV": {"r²SCAN": 2.81, "PBEsol": 2.55, "RPBE": 2.88}, "activation_energy_of_diffusion_eV": {"r²SCAN": 2.28, "PBEsol": 2.05, "RPBE": 2.19}, "r²SCAN": {"lowest_site": {"neighbours_Å": "N 2.47, Ti 2.49, N 2.58, N 2.60, N 2.66, Si 2.69, Si 2.75, N 2.76, N 2.76, Si 2.78, Ti 2.90, Ti 2.97, Ti 3.10, Ti 3.14", "charge_e": -0.06, "cell's_moment_μB": {"with_the_guest": 1.78, "glass_alone": 1.87}, "wavenumbers_per_cm": "261, 373, 423", "partial_volume_Å³": 1.7, "estimated_change_at_a_relaxed_volume_eV": 0.0, "host's_largest_move_Å": "Si 0.07", "without_the_guest": "the glass relaxes back", "atoms_near": "N 0.90 -0.88 -2.12; Ti 0.63 0.53 2.35; N -1.62 -1.78 -0.94; N -0.12 2.18 1.41; N 2.31 1.30 0.22; Si -0.84 -1.15 -2.28; Si 1.07 2.53 0.23; N 1.70 -1.16 1.84; N 0.51 2.33 -1.38; Si 0.46 -2.29 1.50; Ti 1.99 0.79 -1.95; N -1.64 0.37 -2.38; Si -1.46 -0.95 2.38; Ti -1.42 2.11 -1.54; Ti -3.00 -0.37 -0.68; N -2.71 1.51 -0.14; Ti -2.09 1.61 1.70; N 0.59 -3.32 0.06; Ti 1.84 -2.50 -1.34; Ti 3.24 -0.40 0.91"}, "highest_saddle": {"neighbours_Å": "Si 1.95, N 1.97, N 1.99, Si 2.09, N 2.25, Ti 2.34, Ti 2.93", "charge_e": -0.09, "cell's_moment_μB": {"with_the_guest": 2.34, "glass_alone": 1.87}, "wavenumbers_per_cm": "87, 574, 1041", "partial_volume_Å³": 4.5, "estimated_change_at_a_relaxed_volume_eV": -0.01, "host's_largest_move_Å": "N 0.40", "without_the_guest": "the glass relaxes back", "atoms_near": "Si -0.55 1.77 0.62; N 1.80 -0.79 -0.13; N -1.83 0.76 0.11; Si 0.52 -1.86 -0.80; N -0.90 -2.05 0.11; N 0.54 1.26 1.85; Ti 1.33 0.58 -1.83; Si 1.85 0.05 1.51; Si -2.22 -0.95 0.17; N 0.72 2.25 -0.54; N 0.04 -1.09 -2.29; Ti -1.94 0.86 -2.01"}, "total_energies_over_the_lowest_site's_on_the_searches'_settings_eV": {"an_even_sample_of_the_places": [["3 N, 2 Si, 5 Ti", 0.34], ["5 N, 5 Si, 2 Ti", 0.86], ["1 N, 2 Ti", 1.1], ["1 Ti", 1.16], ["5 N, 3 Si, 3 Ti", 1.52], ["4 N, 3 Si, 2 Ti", 1.65], ["2 Ti", 1.94], ["2 N, 3 Ti", 2.33], ["1 N, 1 Ti", 2.35], ["2 Ti", 3.25]], "one_period_of_the_chain": [{"from": "5 N, 5 Si, 2 Ti", "site_eV": 0.86, "jump_Å": 2.8, "through": "2 N, 2 Si, 2 Ti", "converged_saddle_eV": 2.3}, {"from": "1 N, 2 Ti", "site_eV": 2.11, "jump_Å": 3.2, "through": "1 N, 2 Ti", "top_eV": 2.31}, {"from": "1 Ti", "site_eV": 1.19, "jump_Å": 1.2, "through": "1 Ti", "top_eV": 1.2}, {"from": "1 N, 2 Ti", "site_eV": 1.1, "jump_Å": 1.6, "saddle": "none on the potential"}, {"from": "1 Ti", "site_eV": 1.5, "jump_Å": 1.9, "through": "2 N, 1 Si, 2 Ti", "top_eV": 1.56}, {"from": "1 N, 1 Ti", "site_eV": 1.28, "jump_Å": 2.4, "through": "3 N, 1 Ti", "top_eV": 1.36}]}}}, "cell 3": {"search": "On the potential, 220 starts, 100 shakes of the lower sites and 300 rough paths gave sites at 39 places over 1 Å apart, and 33 saddles. No saddles were found to join 11 of the paths that were refined, which count by their highest points. In its further search for the lowest site, 1349 starts had the guest in a host atom's place, and that atom in a hole beside it.", "solution_energy_eV": {"r²SCAN": 0.16, "PBEsol": 0.16, "RPBE": 0.27}, "activation_energy_of_permeation_eV": {"r²SCAN": 2.68, "PBEsol": 2.56, "RPBE": 2.77}, "activation_energy_of_diffusion_eV": {"r²SCAN": 2.53, "PBEsol": 2.39, "RPBE": 2.5}, "r²SCAN": {"lowest_site": {"neighbours_Å": "N 2.62, N 2.73, Si 2.91, Ti 3.01, Ti 3.07, Ti 3.52, Ti 3.65", "charge_e": -0.04, "cell's_moment_μB": {"with_the_guest": 0.0, "glass_alone": 0.0}, "wavenumbers_per_cm": "85i, 90, 299", "partial_volume_Å³": 1.7, "estimated_change_at_a_relaxed_volume_eV": 0.0, "host's_largest_move_Å": "Si 0.73", "without_the_guest": "the glass relaxes to another state, at -0.01 eV on the searches' settings", "atoms_near": "N -2.15 1.45 -0.35; N 2.44 -0.50 1.11; Si -2.87 0.16 0.48; Ti 2.85 -0.60 -0.75; Ti -0.86 2.88 -0.66; N -0.56 1.83 -2.41; N 0.33 2.98 0.83; N -2.38 -0.71 1.90; Si -0.05 -3.14 0.17; N -2.86 -1.33 -0.37"}, "highest_saddle": {"neighbours_Å": "Ti 1.93, Ti 2.21", "charge_e": -0.12, "cell's_moment_μB": {"with_the_guest": 0.0, "glass_alone": 0.0}, "wavenumbers_per_cm": "290, 457, 669", "partial_volume_Å³": 6.0, "estimated_change_at_a_relaxed_volume_eV": -0.01, "host's_largest_move_Å": "Si 0.74", "without_the_guest": "the glass relaxes to another state, at -0.01 eV on the searches' settings", "atoms_near": "Ti -1.89 0.35 0.17; Ti 1.51 -1.08 1.20; N 2.22 -0.14 -0.36; Si 0.20 1.33 1.85; Si -1.14 -1.76 -1.18; Si -0.52 1.38 -1.98; Ti 1.25 -1.21 -1.86; Si -0.70 2.75 0.03; N 1.05 0.92 -2.69; Si -2.06 -2.15 0.96; Ti 2.55 1.65 0.77; N -0.47 -1.55 -2.89"}, "total_energies_over_the_lowest_site's_on_the_searches'_settings_eV": {"an_even_sample_of_the_places": [["1 Ti", 0.17], ["4 N, 3 Ti", 0.91], ["1 N, 3 Ti", 1.49], ["1 Ti", 1.64], ["3 N, 2 Si, 2 Ti", 2.05], ["1 N, 1 Ti", 2.1], ["1 Ti", 2.15], ["2 Ti", 2.12], ["2 N, 3 Ti", 2.58], ["2 Ti", 3.06]], "one_period_of_the_chain": [{"from": "2 N, 1 Ti", "site_eV": 1.99, "jump_Å": 3.5, "through": "1 N, 2 Si, 3 Ti", "converged_saddle_eV": 2.51}, {"from": "1 Ti", "site_eV": 1.86, "jump_Å": 3.7, "through": "1 Ti", "top_eV": 2.28}, {"from": "1 N, 3 Ti", "site_eV": 1.38, "jump_Å": 3.0, "through": "2 N, 1 Ti", "top_eV": 2.22}, {"from": "4 N, 1 Si, 1 Ti", "site_eV": 2.21, "jump_Å": 1.8, "through": "4 N, 1 Si, 3 Ti", "rough_path's_top_eV": 2.21}, {"from": "4 N, 3 Si, 3 Ti", "site_eV": 1.43, "jump_Å": 0.1, "saddle": "none on the potential"}, {"from": "4 N, 3 Si, 3 Ti", "site_eV": 1.45, "jump_Å": 3.4, "through": "4 N, 3 Si, 3 Ti", "top_eV": 1.43}, {"from": "4 N, 1 Si, 4 Ti", "site_eV": 0.78, "jump_Å": 0.6, "through": "2 N, 1 Si, 4 Ti", "top_eV": 0.74}, {"from": "3 N, 4 Ti", "site_eV": 0.03, "jump_Å": 0.1, "saddle": "none on the potential"}, {"from": "3 N, 4 Ti", "site_eV": 0.06, "jump_Å": 2.1, "through": "1 N, 2 Ti", "top_eV": 0.19}, {"from": "1 Ti", "site_eV": 0.17, "jump_Å": 3.5, "through": "1 Ti", "top_eV": 2.44}, {"from": "1 N, 2 Ti", "site_eV": 2.2, "jump_Å": 2.4, "through": "1 N, 2 Ti", "rough_path's_top_eV": 2.22}, {"from": "1 Ti", "site_eV": 1.31, "jump_Å": 2.8, "through": "1 N, 1 Ti", "rough_path's_top_eV": 2.18}, {"from": "1 N, 1 Ti", "site_eV": 2.1, "jump_Å": 0.1, "saddle": "none on the potential"}]}}}}, "doubts": ["Some of these results are doubtful; see the notes after them."], "notes_on_the_results": {"doubts": ["In cell 1, some or all of the glass's moves at the lowest site lead, without the guest, to a state 0.27 eV lower in r²SCAN. That energy counts from the lower glass, and the values that rest on it are unsure by as much.", "In cell 1, at the lowest site one of the host's N atoms has moved 1.5 Å, to another place. The search can miss lower sites of that sort, and the way to this one wasn't calculated.", "In cell 3, the guest's vibrations at its lowest site have an extra imaginary mode, so that point may not be the lowest, and the means that need them leave this cell out."]}, "run_times": ["r²SCAN relaxation of the glass alone, in VASP, 3 runs (116 atoms): 669 to 1,014 s each on 16 vCPUs (AMD EPYC, Intel Xeon).", "a map of the guest's sites and hops on the learned potential PET-MAD-S 1.6, 3 runs (117 atoms): 1,991 to 3,139 s each on 32 vCPUs (Intel Xeon).", "r²SCAN single points, relaxations and vibrations at the guest's sites, in VASP, 5 runs (117 atoms): 625 to 4,172 s each on 32 vCPUs (AMD EPYC, Intel Xeon).", "final r²SCAN single point without spin, in VASP, 11 runs (116 to 117 atoms): 695 to 1,887 s each on 32 vCPUs (AMD EPYC, Intel Xeon).", "final r²SCAN single point with spin, in VASP, 9 runs (116 to 117 atoms): 2,435 to 5,005 s each on 32 vCPUs (AMD EPYC, Intel Xeon).", "r²SCAN single points with and without spin, in VASP, 8 runs (116 to 117 atoms): 515 to 997 s each on 16 vCPUs (AMD EPYC, Intel Xeon).", "final PBEsol single point without spin, in VASP, 11 runs (116 to 117 atoms): 246 to 474 s each on 32 vCPUs (AMD EPYC, Intel Xeon).", "final RPBE single point without spin, in VASP, 11 runs (116 to 117 atoms): 384 to 574 s each on 32 vCPUs (AMD EPYC, Intel Xeon).", "r²SCAN relaxation of the glass with its guest taken out, in VASP, 12 runs (116 atoms): 489 to 1,353 s each on 16 vCPUs (AMD EPYC, Intel Xeon).", "r²SCAN single points, saddles and vibrations along the guest's chains of hops, in VASP, 3 runs (117 atoms): 2,821 to 4,459 s each on 32 vCPUs (AMD EPYC).", "the guest in the host's atoms' places, on the learned potential PET-MAD-S 1.6, 3 runs (117 atoms): 1,652 to 3,108 s each on 32 vCPUs (AMD EPYC).", "r²SCAN single points of the guest's gas or crystal, in VASP (1 atoms): 38 s on 16 vCPUs (Intel Xeon).", "PBEsol single points of the guest's gas or crystal, in VASP (1 atoms): 30 s on 16 vCPUs (AMD EPYC).", "RPBE single points of the guest's gas or crystal, in VASP (1 atoms): 28 s on 16 vCPUs (AMD EPYC)."]}